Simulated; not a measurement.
{"formula": "LiCuMnCl6", "space_group": "P4_2nm", "property": "magnetic ground state among collinear orders", "method": {"name": "r²SCAN+U (U = 1.7 eV on Mn)", "program": "dft", "known_error": "On oxides and halides with a U in our tests, it told rightly whether a magnet has a net moment or is an antiferromagnet in 158 of 184, missed measured ordered moments by 0.3 μB on average, and gave an order to 10 of 11 that really have none. Its competing phases and elements may have used any of our builds. Put on one zero, their energies agreed within 0.13 meV per atom in nine of ten, but about one magnetic run in fifty ended in another state."}, "notes": ["The moments are spins alone, and a site's is that within a sphere whose radius is about 0.4 of its atom's shortest bond.", "A label such as Cl1 counts that element's sites, in the structure's order.", "r²SCAN binds monovalent Cu in halides too weakly against divalent Cu and the metal, by 0.3 to 0.5 eV for each Cu atom in our tests against measurement. So it makes the real CuCl, CuBr and CuI unstable, and halides with less Cu too stable."], "caution": "Some of these results are doubtful; see the notes after them.", "values": {"magnetic_order": "antiferromagnetic", "kind_of_order_is_decided_in_this_method": true, "net_moment_μB_per_formula_unit": 0.0, "site_moments_μB": {"Cu": [0.59, -0.59], "Mn": [3.79, -3.79], "Cl1": [0.04, -0.04], "Cl2": [0.04, -0.04], "Cl3": [0.05, -0.05]}, "list_of_orders": [{"order": "the ground state's order (spins opposed in none of the Cu–Mn pairs at 3.49 Å, all at 4.71 Å and none of the Cu–Cu pairs at 6.25 Å)", "energy_meV_per_magnetic_atom": -35}, {"order": "spins opposed in none of the Cu–Mn pairs at 3.49 Å, half at 4.71 Å and all of the Cu–Cu pairs at 6.25 Å", "energy_meV_per_magnetic_atom": -27}, {"order": "Cu opposed to Mn (spins opposed in all of the Cu–Mn pairs at 3.49 Å, all at 4.71 Å and none of the Cu–Cu pairs at 6.25 Å)", "energy_meV_per_magnetic_atom": -27}, {"order": "parallel spins", "energy_meV_per_magnetic_atom": 0}]}, "structure": {"cell": {"a": 6.191, "c": 10.266}, "sites": [["Li", "2a", 0, 0, 0], ["Cu", "2a", 0, 0, 0.325], ["Mn", "2a", 0, 0, 0.6662], ["Cl", "4c", 0.1759, 0.1759, 0.4952], ["Cl", "4c", 0.1834, 0.1834, 0.8222], ["Cl", "4c", 0.1865, 0.1865, 0.171]], "relaxed_in": "r²SCAN+U (U = 1.7 eV on Mn)", "starting_structure": "a calculated one from the Alexandria database"}, "ground_state": {"method": "r²SCAN+U", "program": "dft", "energy_above_hull_meV_per_atom": 32}, "notes_on_the_results": {"notes": ["By their coarse meshes of k-points, the list's energies can be several meV off.", "Spins are parallel out to 3.50 Å, and opposed in all of the Cu–Mn pairs at 4.67 Å and in none of the Cu–Cu pairs at 6.19 Å. The spins form alternating (100) layers, 3.1 Å apart.", "This is the lowest state found from 14 collinear starts. The list's distances and energies, per Cu or Mn atom, are from rougher runs with fewer k-points, on the structure relaxed from parallel spins. With the two compared states relaxed and with the full k-points, this state lies 38 meV per Cu or Mn atom below parallel spins. The list leaves out further states, from −18.1 up.", "The electrons with a U may settle in several states, and this is the lowest that a search found in this cell.", "The crystal has moments on Cu, which has no U, and in our tests on such compounds the gap in r²SCAN+U was typically a third of HSE06's."]}}